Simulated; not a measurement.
{"formula": "Cu3TaSe3S", "space_group": "R3m", "property": "spin–orbit splittings at the band edges", "method": {"name": "r²SCAN with spin–orbit coupling", "program": "dft", "known_error": "In our tests on 11 semiconductors with no atom heavier than tellurium, r²SCAN's split-off energies were typically 5% under the measured ones (in Carrier and Wei, arXiv:cond-mat/0403409), while its gaps are usually too narrow, and its spin splittings have had only one test against measurement (Sakano et al., arXiv:1205.3005)."}, "notes": ["The bands, and so the gap, were made self-consistent with spin–orbit coupling, with no atom moved.", "Coordinates of k are in the reciprocal axes of the conventional cell.", "The remaining notes are on the crystal's structure and ground state.", "r²SCAN puts Cu's and Ag's filled d levels too high, so such a compound's gap is typically 0.6 to 1.1 eV too narrow, and can close."], "structure": {"cell": {"a": 7.89, "c": 9.894}, "sites": [["Cu", "9b", 0.1637, 0.8363, 0], ["Ta", "3a", 0, 0, 0.1703], ["Se", "9b", 0.1689, 0.8311, 0.25], ["S", "3a", 0, 0, 0.9368]], "relaxed_in": "r²SCAN", "starting_structure": "a calculated one from the Materials Project"}, "values": {"r²SCAN_gap_without_the_coupling_eV": 1.82, "r²SCAN_gap_with_the_coupling_eV": 1.79, "valence_top_at": "zone-boundary point k = (0, 0, 1.5)", "conduction_bottom_at": "near k = (0.47, 0.04, 0.51)", "valence_spin_splitting_meV": 0, "valence_spin_splitting_coefficient_α_eV_Å": 0.09, "conduction_spin_splitting_meV": 20, "conduction_spin_splitting_coefficient_α_eV_Å": 0.3}, "ground_state": {"method": "r²SCAN", "program": "dft", "energy_above_hull_meV_per_atom": 0, "magnetic_order": "none"}, "notes_on_the_results": {"notes": ["Without the coupling, the valence edge at the zone-boundary point k = (0, 0, 1.5) has three levels within 40 meV. With it, the second pair of levels there lies 59 meV lower than the first, and the third 63 meV lower. The closest fit to one threefold level has a split-off energy of 45 meV, with the reverse of the coupling's sign in p orbitals. That doesn't count as a value, since the fit misses one of the levels by 7.8 meV.", "Without the coupling, the conduction edge isn't a threefold level that lies clear of the other bands, so it gets no split-off energy.", "Spins at the valence edge: the band's two branches lie within 1 meV of each other. Near the zone-boundary point k = (0, 0, 1.5) they part by 2αk, with a linear coefficient α of 0.09 eV Å across [0 0 1] and next to nothing along it. The spins circle round the point at right angles to k, in Rashba's pattern. Their component along any one axis makes up at most 50% of their squared length, with each direction of k weighted by its splitting squared. Rashba's pattern makes up 100% of the spins' squared length, with the same weights.", "Spins at the conduction edge: the band's two branches lie 20 meV apart. The edge lies 0.036 Å⁻¹ from the zone-boundary point k = (0.5, 0, 0.5), where time reversal makes them meet, and 4.2 meV lower than the band there. Near that point they part by 2αk, with a linear coefficient α of 0.30 eV Å along [0 1 0], 0.22 along [2 1 −2], and next to nothing at right angles to both. The spins turn the opposite way to k as k goes round the point, in Dresselhaus's pattern. Their component along any one axis makes up at most 66% of their squared length, with each direction of k weighted by its splitting squared. The points that are equivalent to it, or nearly, have other axes, and over them all the share is 46%. Rashba's pattern makes up 3% of the spins' squared length, with the same weights."]}, "run_times": {"this_property": ["r²SCAN+SOC single point with band energies (8 atoms, 54 k-points, with a search for the band edges over many further k-points): 22 s on 16 vCPUs (AMD EPYC)."]}}